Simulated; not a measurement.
{"formula": "Ca8Rh2Ir", "space_group": "Cm", "property": "Mössbauer parameters", "of": {"nucleus": "193Ir"}, "method": {"name": "r²SCAN", "program": "dft", "known_error": "These runs use's own PAW data, which differ from the ground state's."}, "notes": ["Spin–orbit coupling is left out, which can move the gradients at and beside Ir. In our tests it moved some heavy elements' by next to nothing, and Bi's in Bi₂Se₃ by over half.", "Where the asymmetry is near 1, the signs and Vzz's axis say little."], "structure": {"cell": {"a": 8.493, "b": 12.829, "c": 6.273, "beta": 111.26}, "sites": [["Ca", "2a", 0, 0, 0], ["Ca", "2a", 0.2993, 0, 0.6072], ["Ca", "4b", 0.1321, 0.2977, 0.7762], ["Ca", "4b", 0.3558, 0.3683, 0.3748], ["Ca", "4b", 0.4374, 0.1361, 0.1691], ["Rh", "4b", 0.1654, 0.1855, 0.3249], ["Ir", "2a", 0.64, 0, 0.9929]], "relaxed_in": "r²SCAN", "starting_structure": "a calculated one from the Alexandria database"}, "values": {"sites": {"Ir": {"isomer_shift_mm_per_s": 2.42, "quadrupole_splitting_mm_per_s": -0.99, "Vzz_1e21_V_per_m2": -5.71, "asymmetry": 0.9, "Vzz_axis": "at 65° to its shortest bond (to Ca)"}}}, "ground_state": {"method": "r²SCAN", "program": "dft", "energy_above_hull_meV_per_atom": 75, "magnetic_order": "none"}, "notes_on_the_results": {"notes": ["The parameters are for atoms at rest. Velocities are for the γ ray of 73 keV. The splitting has the sign of eQVzz, for the ground level's tabulated quadrupole moment Q of +751 mb (Stone, IAEA, INDC(NDS)-0833, 2021).", "By Löwdin's projections in the DFT code, Ir's d orbitals hold 8.44 electrons, and dxy + dx²−y² − (dxz + dyz)/2 − dz² is 0.00, with z along the axis of Vzz. These counts move charge from anions to cations, so they compare only between sites with like neighbours, and to about 0.03 electron. A positive imbalance makes Vzz more positive, but uneven p orbitals, which aren't counted, often outweigh it.", "The isomer shift is against Ir metal, from the density at the nucleus by a straight line that is fitted to the measured shifts of 7 sites. So few sites make the known error itself unsure, and five of them are complex ions, which we calculated in salts of our own choice."]}, "run_times": {"this_property": ["r²SCAN single point with electric field gradients (11 atoms, 576 k-points): 6.0 min on 4 vCPUs (Intel Xeon).", "r²SCAN single point with electric field gradients on a coarser k-mesh as a check (11 atoms, 288 k-points): 2.2 min on 4 vCPUs (Intel Xeon).", "r²SCAN single point (11 atoms, 288 k-points): 29 s on 16 vCPUs (AMD EPYC).", "Together these used 40 vCPU-minutes."]}}